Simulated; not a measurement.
{"formula": "Sc8CoGa2", "space_group": "C2/m", "property": "magnetic moments under pressure", "method": {"name": "r²SCAN, from cells of slightly less and more volume with the shape and atoms relaxed, at 0 K", "program": "dft", "known_error": "In our tests of r²SCAN on three strongly magnetic metals, the net moment's fall with pressure was within 12% of the measured one in two of them, but three times too small in YFe₂, and in 29 crystals whose d ln m/d ln V was 1 or more, another meta-GGA found no magnetic order in half, and typically differed by a factor of two in the rest."}, "notes": ["The remaining notes are on the crystal's structure and ground state.", "r²SCAN puts the magnetic metals Cr, Fe and Co too low in energy beside many of their compounds, so one that has been made can seem unstable, most of all where that element is among its competing phases.", "r²SCAN can give a metal moments that are too large, or that the real one lacks, and can choose the wrong order."], "caution": "Some of these results are doubtful; see the notes after them.", "structure": {"cell": {"a": 16.616, "b": 4.752, "c": 12.399, "beta": 110.92}, "sites": [["Sc", "4i", 0.0904, 0, 0.9617], ["Sc", "4i", 0.0927, 0, 0.4762], ["Sc", "4i", 0.1418, 0, 0.2232], ["Sc", "4i", 0.1624, 0, 0.7406], ["Sc", "4i", 0.2916, 0, 0.0953], ["Sc", "4i", 0.3017, 0, 0.6041], ["Sc", "4i", 0.4757, 0, 0.3577], ["Sc", "4i", 0.4896, 0, 0.8566], ["Co", "4i", 0.0036, 0, 0.741], ["Ga", "4i", 0.3142, 0, 0.3841], ["Ga", "4i", 0.3351, 0, 0.9002]], "relaxed_in": "r²SCAN", "starting_structure": "a calculated one from the Alexandria database"}, "values": {"log_moment_slope_with_log_volume": 1.62, "hydrostatic_bulk_modulus_GPa": 68.1}, "ground_state": {"method": "r²SCAN", "program": "dft", "energy_above_hull_meV_per_atom": 77, "magnetic_order": "antiferromagnetic"}, "notes_on_the_results": {"notes": ["With 2% less and more volume (steps of 0.02 in ln V), and the shape and atoms relaxed, in the same magnetic order, the pressure changes by +1.41 and −1.31 GPa, which is a bulk modulus of 68.1 GPa. Each 1% of volume changes a by 0.37%, b by 0.24% and c by 0.33%, and the angles too.", "The integral of the spin density's size, which is 0.32 μB per atom, changes by −3.26% when squeezed and by +3.23% when stretched, so d ln m/d ln V is 1.62.", "Its elastic constants didn't settle whether the structure is mechanically stable, and these results are for it with its symmetry kept.", "The remaining notes are on the crystal's structure and ground state.", "The crystal's relaxation began in space group C2/m with 11 atoms in the primitive cell, and didn't keep that symmetry.", "Against the structure on which the magnetic orders were first compared, the lowest one's relaxation strains the crystal by up to 1.1% and shifts atoms by up to 0.17 Å."]}, "run_times": {"this_property": ["r²SCAN relaxation in a fixed cell, 9 runs (44 atoms, 108 k-points, spin-polarised): from 3.0 min (3 steps) to 14 min (5 steps) on 16 vCPUs, summing to 84 min."]}}